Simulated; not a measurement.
{"material": "amorphous SiO₂/largely crystalline HfO₂ with an oxide layer of Sc, at 10.9×10¹⁴ cations/cm²", "family": "thinner and thicker dipole layers between amorphous silica and largely crystalline hafnia", "design": {"dopant": "Sc", "codopant": null, "share": 50, "cations": 12}, "added_cations_1e14_per_cm2": {"Sc": 10.88}, "method": "Learned potentials made this structure. NEP89 quenched the two films, and PET-MAD relaxed them, and then, with every mass set to 25 u, melted the middle of the stack at 5000 K, held it at 3200 K for 4.5 ps, cooled it to 1400 K in 9 ps and then to 100 K, and relaxed it. r²SCAN at 500 eV (PAW, Γ point, dipole correction) then relaxed it for up to 12 steps, towards 0.12 eV/Å. Atoms tagged 0 stayed where the potentials put them, and those tagged 2 moved as one body. The undoped stacks' and crystalline oxides' values were calculated beforehand in the DFT code, with the same PAW files. A threshold shift is the vacuum step of a blank, which is the same stack with a layer of HfO₂, less this stack's. The blank's layer has as many cations as this one. What HSE06 adds to the blank is taken from a blank with eight. No cell was tested for whether bonds still join the silica to the hafnia.", "check_against_measurements": "At this dose the method failed its check. With La, Al and Y, mean shifts from the blank were 0.37 V off, where predicting no shift gives 0.29, though the three came out in the measured order. From the stack with no layer, which wasn't the check's zero, they were 0.20 V off. The measured values were interpolated or scaled from other doses, and the other elements and quantities are unchecked at this one. Measured with Sc alone, in other stacks: −0.05 V for a whole film of its oxide, with fixed charge taken out (Adachi et al., ECS Transactions 11(4), 157, 2007).", "limits": "There is no silicon channel, gate metal or fixed charge, and the layer was put at the interface by hand. The potentials have no explicit long-range electrostatics. PET-MAD's energies favour large dipoles more than r²SCAN's do, so it probably exaggerates differences between layers. The slab's free faces can set its gap. The melt's height is fixed by an assumed volume for each oxide, which the added thickness mostly repeats.", "note": "This is one small glass. Its step scatters from glass to glass by 0.6 to 1.2 V, depending on the layer, so only the mean of many is a prediction. A state's shares are as the DFT code divides it among the atoms, and another division would give other shares.", "zero_of_the_shifts": "The blank only adds HfO₂ to HfO₂, which should shift nothing, yet its vacuum step lies 0.41 ± 0.05 V from that of the stack with no layer, for an unknown cause. So the zero of these shifts is unsure by about that much, and those from the blank were mostly more negative than the measured ones. This layer's mean shift is negative from the blank and positive from the stack with no layer, so the calculation doesn't show which way it moves a threshold.", "threshold_shift_of_all_cells_V": {"mean": -0.152, "standard_error": 0.078, "cells": 127, "mean_from_the_stack_with_no_layer": 0.263}, "r2SCAN": {"vacuum_step_hafnia_less_silica_eV": -2.073, "slab_gap_eV": 3.895, "highest_filled_state_shares": {"O": 0.95, "Si": 0.02, "Hf": 0.0, "Sc": 0.04}, "lowest_empty_state_shares": {"O": 0.39, "Si": 0.0, "Hf": 0.6, "Sc": 0.0}, "threshold_shift_V": 0.788, "largest_force_left_eV_per_angstrom": 0.101, "dopants": {"Sc": {"effective_coordination_number": 4.77, "oxygen_bond_angstrom": 2.08, "share_of_its_oxygens_on_Si": 0.5, "share_of_its_oxygens_on_Hf": 0.31}}, "Si_O_Si_bridges": 41, "oxygens_on_one_Si": 14, "O_O_bonds": 0}, "structure_from_the_learned_potentials": {"cell_angstrom": [10.5, 10.5, 30.0], "elements": "O O Si Si Si Si O Si O O O Si O O O O O O O O Si Si Si Si O O O O O O O Si O O O O O O Si O Si O O O Si Si Si Si O O Si Si Si O O O Si O O O O O O Si Si Si O O O O O O Hf O O O Hf O Hf O O Hf Hf O Hf O O O O Hf O Hf Hf O O O O O O O O O O O O O O O O Hf O O Hf Hf O Hf O O O O Hf Hf Hf O Hf Hf Hf Hf O O O O O O Hf O O O O Hf Hf O O Hf Sc O Sc Sc Sc Sc O O O Sc Sc O Sc O O O O Sc O O O Sc Sc O O O Sc O O O", "tags": "010000111110011101010010010000100010011011011011111011111011000100110000112111222221222122211122112221212111111212222112121212211211222112112121111111111111111111111111111111", "positions_angstrom": [[1.488, 1.186, 6.996], [3.716, 1.51, 9.984], [5.208, 3.607, 6.34], [2.001, 6.512, 8.561], [0.108, 1.765, 7.69], [2.524, 10.424, 6.77], [0.197, 3.622, 11.063], [8.68, 1.148, 15.478], [2.963, 3.534, 11.819], [4.143, 1.302, 12.634], [7.087, 10.329, 10.739], [10.142, 4.735, 7.99], [2.964, 9.984, 8.289], [10.13, 6.189, 10.99], [4.543, 9.595, 10.331], [7.41, 2.241, 15.401], [0.076, 7.246, 5.196], [9.195, 7.418, 13.117], [6.92, 10.474, 6.208], [5.785, 9.171, 12.746], [5.449, 0.636, 6.542], [6.545, 5.991, 6.482], [6.947, 3.648, 11.554], [3.738, 6.014, 6.205], [5.057, 3.62, 7.956], [6.607, 3.653, 9.978], [7.717, 6.801, 5.726], [5.443, 2.107, 5.863], [2.614, 6.814, 5.372], [1.752, 9.341, 5.838], [2.322, 7.18, 9.995], [5.653, 4.68, 9.02], [9.348, 0.839, 7.181], [1.266, 7.563, 7.565], [6.644, 8.009, 10.375], [9.539, 5.99, 7.17], [3.376, 6.123, 7.79], [3.225, 8.263, 12.482], [9.512, 4.74, 10.728], [9.103, 8.836, 6.311], [5.893, 9.254, 11.175], [0.328, 1.694, 9.261], [10.342, 3.314, 7.21], [8.797, 0.602, 13.937], [8.982, 1.784, 12.856], [9.23, 7.217, 6.126], [3.205, 1.958, 11.48], [9.655, 6.816, 14.59], [4.705, 5.319, 10.163], [9.114, 4.473, 9.203], [0.339, 1.961, 10.825], [4.172, 0.146, 9.168], [2.136, 7.508, 11.574], [9.556, 1.234, 11.442], [8.254, 4.607, 11.707], [0.794, 8.357, 11.837], [9.858, 7.651, 11.68], [7.96, 9.428, 8.406], [1.655, 1.406, 11.551], [9.182, 8.586, 10.574], [6.523, 4.466, 5.914], [3.907, 4.44, 5.777], [3.986, 0.092, 6.023], [7.813, 9.095, 9.944], [1.427, 7.761, 5.948], [8.323, 10.082, 6.979], [7.436, 2.294, 12.425], [2.024, 6.067, 12.387], [5.176, 6.732, 6.015], [1.083, 5.178, 8.601], [6.45, 5.825, 8.132], [5.37, 0.556, 8.162], [7.445, 1.538, 20.668], [3.883, 5.712, 19.151], [7.496, 4.22, 22.981], [0.774, 3.364, 19.809], [5.79, 9.425, 19.401], [10.19, 5.273, 14.456], [7.496, 8.001, 24.36], [0.501, 6.754, 22.779], [3.996, 4.226, 22.991], [5.747, 5.336, 23.264], [3.994, 8.004, 24.366], [7.458, 8.104, 18.91], [5.746, 0.092, 23.273], [0.496, 4.225, 22.99], [9.246, 1.455, 24.753], [5.675, 5.551, 21.069], [2.245, 1.46, 24.76], [3.996, 2.756, 24.384], [5.746, 1.457, 24.751], [0.542, 6.97, 20.712], [7.489, 6.795, 20.609], [3.656, 3.194, 19.502], [2.246, 9.152, 24.797], [2.246, 3.904, 24.804], [5.904, 2.81, 20.646], [0.433, 0.321, 19.202], [9.242, 3.9, 24.802], [0.499, 9.479, 22.981], [3.988, 1.507, 22.797], [5.814, 8.046, 20.881], [2.244, 6.71, 24.744], [2.206, 9.215, 17.435], [7.494, 1.502, 22.795], [9.336, 5.561, 21.07], [3.943, 5.752, 14.138], [7.499, 0.187, 19.164], [7.486, 5.218, 19.258], [5.509, 4.359, 19.173], [9.216, 0.345, 21.169], [3.984, 6.755, 22.78], [9.296, 9.428, 19.32], [0.498, 8.002, 24.365], [5.748, 9.148, 24.792], [2.246, 0.098, 23.278], [7.496, 9.475, 22.974], [0.465, 5.854, 18.907], [4.013, 8.332, 19.103], [3.994, 9.479, 22.981], [2.286, 9.644, 19.443], [0.496, 2.755, 24.385], [4.167, 1.651, 20.651], [9.247, 6.705, 24.732], [0.302, 1.635, 20.655], [9.246, 5.336, 23.264], [2.246, 5.342, 23.269], [3.983, 6.982, 20.703], [5.742, 0.269, 21.139], [5.749, 3.902, 24.803], [8.949, 2.711, 20.138], [2.246, 0.718, 21.027], [5.744, 6.708, 24.731], [0.498, 1.507, 22.798], [7.496, 2.753, 24.381], [2.177, 5.628, 21.092], [9.547, 8.758, 17.433], [9.245, 9.145, 24.79], [2.688, 6.682, 16.455], [9.397, 4.44, 19.146], [9.248, 0.092, 23.274], [3.683, 8.721, 15.061], [7.494, 6.748, 22.777], [2.194, 4.56, 19.028], [2.613, 7.204, 14.36], [5.742, 9.341, 17.287], [1.028, 4.253, 13.074], [5.671, 2.265, 13.918], [0.847, 7.76, 17.158], [6.884, 3.972, 16.515], [1.96, 3.79, 14.66], [0.655, 8.35, 19.237], [9.117, 4.207, 17.205], [4.088, 5.152, 12.064], [4.242, 9.908, 13.601], [0.502, 7.616, 15.126], [3.567, 4.656, 15.769], [5.205, 0.627, 14.995], [6.311, 2.721, 17.95], [5.704, 4.005, 12.514], [5.472, 5.138, 17.274], [6.11, 0.908, 16.707], [8.371, 7.031, 15.565], [5.133, 3.441, 15.344], [1.89, 4.063, 17.174], [7.725, 8.467, 16.765], [0.24, 3.616, 15.883], [10.0, 1.777, 16.097], [9.197, 8.065, 20.805], [9.985, 2.879, 13.47], [3.882, 8.246, 16.954], [4.125, 0.342, 19.15], [2.324, 8.251, 20.994], [7.898, 10.473, 16.298]]}, "structure_after_r2SCAN": {"cell_angstrom": [10.5, 10.5, 30.0], "elements": "O O Si Si Si Si O Si O O O Si O O O O O O O O Si Si Si Si O O O O O O O Si O O O O O O Si O Si O O O Si Si Si Si O O Si Si Si O O O Si O O O O O O Si Si Si O O O O O O Hf O O O Hf O Hf O O Hf Hf O Hf O O O O Hf O Hf Hf O O O O O O O O O O O O O O O O Hf O O Hf Hf O Hf O O O O Hf Hf Hf O Hf Hf Hf Hf O O O O O O Hf O O O O Hf Hf O O Hf Sc O Sc Sc Sc Sc O O O Sc Sc O Sc O O O O Sc O O O Sc Sc O O O Sc O O O", "tags": "010000111110011101010010010000100010011011011011111011111011000100110000112111222221222122211122112221212111111212222112121212211211222112112121111111111111111111111111111111", "positions_angstrom": [[1.488, 1.186, 6.996], [3.7, 1.493, 9.989], [5.208, 3.607, 6.34], [2.001, 6.512, 8.561], [0.108, 1.765, 7.69], [2.524, 10.424, 6.77], [0.141, 3.556, 11.067], [8.593, 0.767, 15.363], [2.938, 3.434, 11.813], [4.063, 1.147, 12.629], [7.032, 10.307, 10.735], [10.142, 4.735, 7.99], [2.964, 9.984, 8.289], [10.057, 6.154, 10.911], [4.503, 9.57, 10.323], [7.34, 1.879, 15.347], [0.076, 7.246, 5.196], [9.119, 7.238, 13.084], [6.92, 10.474, 6.208], [5.724, 9.088, 12.719], [5.449, 0.636, 6.542], [6.545, 5.991, 6.482], [6.917, 3.561, 11.544], [3.738, 6.014, 6.205], [5.057, 3.62, 7.956], [6.6, 3.625, 9.963], [7.717, 6.801, 5.726], [5.443, 2.107, 5.863], [2.614, 6.814, 5.372], [1.752, 9.341, 5.838], [2.292, 7.162, 9.998], [5.653, 4.68, 9.02], [9.348, 0.839, 7.181], [1.266, 7.563, 7.565], [6.621, 7.99, 10.339], [9.539, 5.99, 7.17], [3.376, 6.123, 7.79], [3.194, 8.079, 12.487], [9.464, 4.686, 10.714], [9.103, 8.836, 6.311], [5.85, 9.209, 11.152], [0.351, 1.669, 9.249], [10.342, 3.314, 7.21], [8.716, 0.353, 13.783], [8.93, 1.62, 12.807], [9.23, 7.217, 6.126], [3.163, 1.861, 11.486], [9.621, 6.566, 14.508], [4.704, 5.306, 10.165], [9.098, 4.426, 9.182], [0.299, 1.902, 10.806], [4.172, 0.146, 9.168], [2.074, 7.382, 11.579], [9.505, 1.158, 11.367], [8.229, 4.517, 11.719], [0.747, 8.237, 11.896], [9.798, 7.577, 11.673], [7.96, 9.428, 8.406], [1.598, 1.345, 11.56], [9.14, 8.59, 10.627], [6.523, 4.466, 5.914], [3.907, 4.44, 5.777], [3.986, 0.092, 6.023], [7.789, 9.089, 9.943], [1.427, 7.761, 5.948], [8.323, 10.082, 6.979], [7.408, 2.193, 12.4], [1.941, 5.917, 12.336], [5.176, 6.732, 6.015], [1.083, 5.178, 8.601], [6.45, 5.825, 8.132], [5.37, 0.556, 8.162], [7.366, 1.061, 20.6], [3.77, 5.263, 19.064], [7.407, 3.739, 22.908], [0.693, 2.882, 19.726], [5.712, 8.955, 19.347], [10.238, 5.063, 14.36], [7.408, 7.52, 24.287], [0.413, 6.273, 22.705], [3.908, 3.745, 22.917], [5.658, 4.855, 23.191], [3.906, 7.523, 24.293], [7.375, 7.644, 18.854], [5.658, -0.389, 23.2], [0.408, 3.744, 22.917], [9.157, 0.974, 24.68], [5.573, 5.072, 20.995], [2.157, 0.979, 24.687], [3.907, 2.275, 24.311], [5.658, 0.976, 24.677], [0.451, 6.488, 20.639], [7.407, 6.322, 20.531], [3.569, 2.744, 19.456], [2.158, 8.671, 24.724], [2.158, 3.423, 24.73], [5.836, 2.326, 20.549], [0.352, -0.137, 19.148], [9.154, 3.419, 24.729], [0.41, 8.998, 22.907], [3.9, 1.026, 22.724], [5.728, 7.564, 20.817], [2.156, 6.228, 24.67], [2.13, 8.845, 17.404], [7.406, 1.021, 22.722], [9.259, 5.078, 21.011], [3.815, 5.508, 14.095], [7.42, -0.266, 19.079], [7.422, 4.735, 19.222], [5.414, 3.914, 19.1], [9.132, -0.138, 21.099], [3.896, 6.274, 22.707], [9.219, 8.979, 19.289], [0.41, 7.521, 24.292], [5.66, 8.667, 24.719], [2.158, -0.383, 23.205], [7.408, 8.994, 22.901], [0.37, 5.379, 18.86], [3.928, 7.885, 19.046], [3.906, 8.998, 22.907], [2.201, 9.195, 19.406], [0.408, 2.274, 24.312], [4.089, 1.196, 20.575], [9.159, 6.224, 24.659], [0.215, 1.173, 20.585], [9.158, 4.855, 23.191], [2.157, 4.861, 23.196], [3.89, 6.508, 20.625], [5.668, -0.212, 21.07], [5.661, 3.421, 24.73], [8.872, 2.227, 20.07], [2.166, 0.246, 20.966], [5.656, 6.227, 24.658], [0.409, 1.026, 22.724], [7.408, 2.272, 24.308], [2.092, 5.149, 21.029], [9.45, 8.403, 17.383], [9.156, 8.664, 24.717], [2.576, 6.35, 16.384], [9.32, 3.959, 19.074], [9.159, -0.389, 23.2], [3.604, 8.458, 15.046], [7.406, 6.268, 22.703], [2.099, 4.094, 18.95], [2.498, 6.975, 14.324], [5.674, 8.937, 17.23], [1.049, 4.048, 13.023], [5.623, 2.039, 13.856], [0.765, 7.433, 17.079], [6.828, 3.62, 16.457], [1.92, 3.429, 14.597], [0.568, 7.891, 19.174], [9.051, 3.772, 17.127], [4.073, 5.049, 12.049], [4.135, 9.707, 13.609], [0.434, 7.413, 15.053], [3.455, 4.337, 15.674], [5.064, 0.426, 14.988], [6.175, 2.312, 17.845], [5.654, 3.862, 12.486], [5.481, 4.8, 17.283], [6.041, 0.519, 16.655], [8.35, 6.673, 15.508], [5.128, 3.267, 15.233], [1.814, 3.654, 17.09], [7.646, 8.084, 16.701], [0.159, 3.198, 15.74], [9.931, 1.351, 15.991], [9.112, 7.582, 20.748], [9.952, 2.657, 13.499], [3.816, 7.884, 16.899], [4.05, -0.109, 19.092], [2.233, 7.777, 20.937], [7.803, 10.061, 16.124]]}, "run_times": ["melt and quench of 2 cells with the learned potential PET-MAD, 64 runs (174 atoms): 2,165 to 7,647 s each on 4 vCPUs (AMD EPYC, Intel Xeon).", "r²SCAN relaxation, 128 runs (174 atoms): 92 to 1,336 s each on 16 vCPUs (AMD EPYC, Intel Xeon).", "HSE06 single point, 4 runs (174 atoms): 486 to 856 s each on 16 vCPUs (AMD EPYC, Intel Xeon)."]}